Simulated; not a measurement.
{"formula": "Y3O", "space_group": "P6_322", "property": "magnetic ground state among collinear orders", "method": {"name": "r²SCAN", "program": "dft", "known_error": "On metals with no moment on V to Ni or in an f shell in our tests, it told rightly whether a magnet has a net moment or is an antiferromagnet in 4 of 7, gave moments to 7 of 18 that have no magnetic order, and made weak magnets' moments several times too large. Its competing phases and elements may have used any of our builds. Put on one zero, their energies agreed within 0.13 meV per atom in nine of ten, but about one magnetic run in fifty ended in another state."}, "notes": ["The moments are spins alone, and a site's is that within a sphere whose radius is about 0.4 of its atom's shortest bond.", "r²SCAN can give a metal moments that are too large, or that the real one lacks, and can choose the wrong order."], "caution": "Some of these results are doubtful; see the notes after them.", "structure": {"cell": {"a": 6.138, "c": 5.734}, "sites": [["Y", "6g", 0.3501, 0, 0], ["O", "2c", "1/3", "2/3", 0.25]], "relaxed_in": "r²SCAN", "starting_structure": "a calculated one from the Alexandria database"}, "values": {"magnetic_order": "antiferromagnetic", "kind_of_order_is_decided_in_this_method": true, "net_moment_μB_per_formula_unit": 0.0, "site_moments_μB": {"Y": [0.14, -0.14], "O": [0.03, -0.03, 0.0]}, "list_of_orders": [{"order": "the ground state's order (spins opposed in half of the Y–Y pairs at 3.41 Å, none at 3.45 Å and half of the bridged Y–Y pairs at 4.91 Å)", "energy_meV_per_magnetic_atom": -6.3}, {"order": "parallel spins", "energy_meV_per_magnetic_atom": 0}, {"order": "parallel spins with another filling of the orbitals", "energy_meV_per_magnetic_atom": 9.9}]}, "ground_state": {"method": "r²SCAN", "program": "dft", "energy_above_hull_meV_per_atom": 94}, "notes_on_the_results": {"notes": ["By their coarse meshes of k-points, the list's energies can be several meV off.", "Spins are opposed in half of the Y–Y pairs at 3.41 Å and in none at 3.46 Å. The spins form (001) layers 2.9 Å apart, two up and two down. The pairs that O bridges at over 140° are Y–O–Y at 4.91 Å (176°), half opposed.", "This is the lowest state found from nine collinear starts. The list's distances and energies, per Y, are from rougher runs with fewer k-points, on the structure relaxed from parallel spins. With the two compared states relaxed and with the full k-points, this state lies 6.7 meV per Y below parallel spins. Most of the moment lies outside the spheres of the atoms that count as magnetic, so these energies aren't couplings between those atoms' spins. The list leaves out the state without moments, which lies at +39."]}}